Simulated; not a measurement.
{"material": "amorphous Ti₈₈Nb₁₂ oxide", "nominal_atomic_percent": {"Nb": 3.92, "O": 67.32, "Ti": 28.76}, "how_its_cells_were_made": "The learned potential PET-MAD-S 1.6 cooled 6 melts of about 101 atoms (starting temperature 2700 to 3100 K) at 59 to 68 K/ps, with its pressure corrected to DFT's, to 45% of their starting temperature, and then to 300 K in a few ps. VASP, in r²SCAN+rVV10 without spin, then relaxed each glass's atoms and volume at 0 K. Springs kept the hot anions from pairing. So fast a quench leaves more disorder than a real glass has, and the composition may really crystallise or unmix.", "cell": "Number 2 of 6. One cell's values scatter about the glass's.", "atoms_in_the_cell": {"Nb": 4, "O": 68, "Ti": 29}, "structure": {"method": "A learned potential's quench, last relaxed in r²SCAN+rVV10 by our DFT code.", "cubic_cell_side_angstrom": 10.499, "positions_angstrom": {"Nb": [[9.33, 8.89, 1.57], [2.43, 3.83, 2.75], [7.2, 5.09, 3.2], [9.82, 1.02, 9.98]], "O": [[9.38, 2.39, 0.76], [0.87, 5.06, 8.24], [4.0, 7.36, 2.7], [9.63, 7.99, 3.12], [3.95, 6.32, 0.01], [7.26, 1.17, 6.46], [8.67, 5.88, 1.63], [2.9, 9.27, 8.61], [7.49, 6.44, 6.89], [6.1, 0.1, 8.89], [10.38, 0.04, 1.5], [1.35, 6.91, 4.09], [8.53, 2.69, 5.19], [2.65, 5.82, 6.26], [6.75, 1.1, 0.82], [4.6, 0.14, 6.55], [0.15, 4.77, 0.09], [2.78, 8.69, 0.44], [3.86, 8.45, 5.07], [0.09, 8.1, 0.43], [2.19, 5.35, 1.49], [8.88, 5.11, 4.06], [6.41, 7.19, 9.42], [6.17, 4.1, 4.41], [3.5, 5.2, 3.71], [0.22, 2.67, 6.29], [2.03, 2.05, 2.14], [5.65, 2.81, 9.87], [5.47, 9.32, 3.0], [5.18, 9.16, 0.03], [4.08, 2.16, 4.73], [0.46, 2.54, 9.18], [4.09, 3.79, 1.86], [5.12, 6.47, 5.51], [6.09, 5.64, 1.44], [9.1, 6.56, 9.01], [1.91, 0.56, 7.07], [4.69, 8.05, 7.68], [9.82, 0.67, 7.84], [8.83, 3.92, 7.6], [6.85, 6.88, 3.59], [7.97, 4.53, 10.08], [2.69, 2.99, 7.27], [7.66, 8.1, 0.84], [10.03, 1.72, 3.52], [2.94, 4.02, 9.58], [6.59, 1.39, 3.93], [2.27, 9.72, 2.73], [1.59, 0.67, 4.63], [2.08, 7.05, 9.15], [10.46, 8.73, 8.15], [3.63, 1.51, 9.31], [1.81, 3.41, 4.67], [0.14, 5.12, 5.58], [8.06, 10.26, 2.75], [4.45, 0.53, 1.53], [0.32, 4.1, 2.79], [7.64, 8.97, 7.94], [5.39, 2.88, 7.02], [6.62, 9.03, 5.55], [4.97, 5.13, 8.18], [7.67, 3.55, 1.99], [8.22, 1.97, 9.13], [9.49, 10.35, 5.37], [1.67, 8.79, 6.16], [8.62, 10.01, 10.21], [9.71, 7.74, 5.9], [1.09, 0.18, 9.71]], "Ti": [[9.55, 4.23, 1.48], [2.48, 1.86, 5.59], [1.12, 0.68, 2.82], [10.14, 3.5, 4.64], [8.76, 7.57, 7.48], [8.57, 0.9, 4.26], [1.91, 1.61, 8.64], [6.27, 0.37, 2.5], [3.72, 9.17, 1.93], [10.12, 6.71, 4.48], [5.76, 2.53, 5.3], [6.33, 10.23, 7.0], [5.06, 0.89, 10.3], [9.63, 4.82, 8.93], [1.22, 8.65, 9.56], [3.33, 9.28, 6.79], [8.95, 2.17, 7.09], [4.45, 3.44, 8.49], [5.69, 6.48, 7.2], [6.97, 9.04, 9.74], [4.15, 5.74, 1.75], [7.36, 6.23, 0.25], [7.4, 2.77, 0.1], [1.99, 5.39, 10.06], [3.07, 6.74, 4.7], [4.0, 7.95, 9.56], [5.68, 8.05, 4.43], [1.54, 4.5, 6.64], [0.29, 9.86, 6.63]]}}, "density": {"method": "The volume that VASP's r²SCAN+rVV10 gave after the learned potential's quench.", "known_error": "It was 4% from the measured density (root mean square) in 45 oxide glasses and dense films.", "g_per_cm3": 4.09}, "thermal_conductivity": {"method": "Calculated by the harmonic theory of Allen and Feldman, in r²SCAN+rVV10 without spin, by our plane-wave PAW DFT code. That relaxed the cell's atoms again at its volume, to 0.003 eV/Å, and found its force constants by perturbation theory, at 500 eV and Γ. They were interpolated to 4×4×4 wavevectors, with the long-ranged forces of the Born charges. A mode's diffusivity sums its couplings to the others by the heat flux, and we gave that sum's delta function a Gaussian's standard deviation of 1.2 meV, which is four spacings of the lower half of the modes. The modes have Bose–Einstein statistics, and the structure is frozen at every temperature. Anharmonicity, the long free paths of sound waves, any electrons' heat and a film's interfaces are left out.", "known_error": "It usually reads low, and it failed its check on films. For about 55 bulk oxide glasses at room temperature, it gave a median 0.8 of the measured value, and 0.65 to 1.1 for eight in ten. About a quarter of those were measured as diffusivities, which we multiplied by our own heat capacities. For 19 oxide and nitride films the median was 0.8 too, but that range was 0.5 to 1.6, and it predicted the changes between one laboratory's films no better than assuming none. In–Zn and In–Ga–Zn oxides read 0.45 to 0.75, and no oxide of Hf or Zr could be checked. Other temperatures are nearly unchecked, and the cold values can be much lower still, as Si₃N₄'s was at 100 K.", "at_300_k_w_per_m_k": 1.14, "along_x_y_and_z_at_300_k_w_per_m_k": [1.18, 1.15, 1.08], "by_temperature_w_per_m_k": {"100 K": 0.509, "150 K": 0.747, "200 K": 0.921, "250 K": 1.05, "300 K": 1.14, "400 K": 1.25, "500 K": 1.31, "600 K": 1.35}}, "dielectric_response": {"method": "Perturbation theory in r²SCAN+rVV10 by our DFT code, on a shifted 2×2×2 mesh, with the ions' part from the harmonic modes at Γ. One soft mode can dominate that part in a cell.", "known_error": "These weren't themselves checked against measurements. In 356 oxide cells both constants were a median 2% above those of a method in VASP, whose static constant erred by about 25% against measured oxides. That one was 1.6 to 1.8 times too high for five of nine films with much La or Zr, and only 0.4 to 0.6 of the four highest measured constants, those of Nb₂O₅, SrTa₂O₆, LaLuO₃ and a bismuth borate.", "electronic_dielectric_constant": 5.63, "static_dielectric_constant": 30.7, "mean_born_charges_e": {"Nb": 6.61, "O": -2.66, "Ti": 5.33}}, "run_times": ["r²SCAN+rVV10 relaxation, perturbation theory with a field and Allen–Feldman sums in our DFT code (101 atoms): 475 s on 16 vCPUs (AMD EPYC)."]}